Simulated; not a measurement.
{"formula": "MnIrSi", "space_group": "Pnma", "property": "phonon-limited electrical resistivity", "method": {"name": "An attempt at harmonic phonons and their coupling to each spin's electrons by linear response in PBEsol, without spin–orbit coupling, and then at the Boltzmann equation with the spins held as they came out, whose result our own script scales to the converged plasma energies", "program": "dft"}, "notes": ["Magnons and disorder of the spins are left out. They add to the resistivity and mix the two spins' currents, the more so the nearer the ordering temperature is, which isn't calculated here. Spin–orbit coupling, which mixes the spins, is left out too, and may matter with Ir.", "These numbers are for spins that are held in order, which can itself make directions differ. If the real crystal orders only below 300 K, or not at all, then at 300 K its current isn't polarised, and any disordered moments may scatter more than the phonons do.", "It's in PBEsol since we don't run r²SCAN's linear response on magnets.", "The remaining notes are on the crystal's structure and ground state.", "r²SCAN can give a metal moments that are too large, or that the real one lacks, and can choose the wrong order.", "r²SCAN's large moments on Mn made several metals' volumes over 5% too large in our tests."], "caution": "Some of these results are doubtful; see the notes after them.", "structure": {"cell": {"a": 6.248, "b": 3.835, "c": 7.12}, "sites": [["Mn", "4c", 0.0239, 0.25, 0.1727], ["Ir", "4c", 0.1609, 0.25, 0.5604], ["Si", "4c", 0.2807, 0.25, 0.8717]], "relaxed_in": "r²SCAN", "starting_structure": "a calculated one from the Materials Project"}, "values": {"resistivity_300K_microohm_cm": null}, "ground_state": {"method": "r²SCAN", "program": "dft", "energy_above_hull_meV_per_atom": 0, "magnetic_order": "antiferromagnetic"}, "notes_on_the_results": {"notes": ["No value is given. It is a semimetal or a poor metal, with a plasma energy of 0.85 eV and 0.07 states per eV per atom in PBEsol for both spins together, whose few or slow carriers depend too much on the functional and the mesh.", "The run's numbers follow all the same. They may be far off.", "The DFT code relaxed the crystal again in PBEsol, starting from the ground state's magnetic order, where its volume is 4.2% smaller and its cell's proportions change by 3%. The moments within its atoms' spheres are 15% below the ground state's. Linear response gave its harmonic phonons and their coupling to each spin's electrons, on a mesh that stands for a supercell 12 Å wide.", "With the spins held as they came out, the Boltzmann equation gives a perfect crystal 85.8 μΩ cm from phonons at 300 K, as the inverse of its mean conductivity. Its principal values are 64.1, 71.2 and 188. The mean free path, weighted by the current, is 22.9 nm.", "Carriers, in PBEsol: those of each spin have a plasma energy of 0.60 eV and 0.033 states per eV per atom, with λ = 0.050 and λ_tr = 0.051. λ_tr counts each collision by how much it turns the current.", "The two spins conduct alike along every direction, so the current isn't polarised.", "By Drude's formula, the resistivity is scaled from the plasma energies on the Fermi surface's mesh to the converged ones. On half as many points along each axis of that mesh, it differs by up to 11%. For a spin that carries much of the current, the density of states on the mesh for the Fermi surface is 3% below the converged one, so λ is probably about as much too low. The phonons' own mesh wasn't refined. At q = (0, 0, 0.5), q = (0, 0.5, 0.5), q = (0.25, 0, 0.25), q = (0.25, 0, −0.25), q = (0.25, 0.5, 0.25) and q = (0.25, 0.5, −0.25) in the reciprocal axes of the cell that is given, where a distortion would double the magnetic cell, the phonons are merely interpolated, so an instability there could be missed.", "The remaining notes are on the crystal's structure and ground state.", "In its magnetic order, a distortion shifts atoms by up to 0.01 Å, which is averaged out in the structure that is given."], "on_the_method": {"known_error": "It leaves out magnons and disorder of the spins, and in our tests it gave 0.24 to 0.79 times the measured resistivities of seven magnets that are ordered at 300 K, and Fe's current a polarisation of 21%, against 77% measured in a film (arXiv:2412.20531). Those runs had passed the checks that this one failed."}}, "run_times": {"this_property": ["PBEsol single point (24 atoms, 24 k-points, spin-polarised): 21 s on 4 vCPUs (Intel Xeon).", "PBEsol single point (24 atoms, 264 k-points, spin-polarised): 14 s on 16 vCPUs (AMD EPYC).", "PBEsol relaxation (24 atoms, 108 k-points, spin-polarised, 7 steps): 19 s on 16 vCPUs (AMD EPYC).", "PBEsol DFPT electron–phonon coupling with its ground state and Boltzmann resistivity (24 atoms, 108 k-points, 4-point q-mesh, 2,048-point fine k- and q-mesh, spin-polarised): 6.5 h on 60 vCPUs (Intel Xeon).", "Together these used 392 vCPU-hours."]}}